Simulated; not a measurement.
{"formula": "MgO", "space_group": "Fm-3m", "property": "the electronic and static permittivities, Born charges and optical vibrations at Γ", "method": {"name": "a repeat of the dielectric response, starting from the crystal as relaxed in r²SCAN", "program": "VASP 6.6.1", "run_in": "r²SCAN", "the_first_calculation_was_run_in": "r²SCAN", "as_run": ["VASP calculated the response to a field from finite fields, and the vibrations at Γ from displacements in r²SCAN, for the crystal as our DFT code relaxed it."], "by_quantity": ["birefringence: r²SCAN, of the electrons alone, at long wavelengths; in size", "refractive index: r²SCAN, of the electrons alone, at long wavelengths"], "the_first_calculation_in_general": "Perturbation theory gives the electronic permittivity and, except in most magnets, the Born charges. Where it can't take the ground state's functional, another stands in. Harmonic vibrations give the ions' part. Against measurements, r²SCAN's electronic permittivity was typically 5% off (HSE06's 2%), at worst 31% high or 66% low, and the top frequency 3%. Across 120 crystals, r²SCAN's static permittivity was typically 4% off below 20, and 21% above. Our DFT code gives the electrons' response and force constants. A repeat uses VASP. Our own scripts take slopes where runs give only forces or Berry phases, impose symmetry and sum rules, find the modes, and apply Gonze and Lee's formulas.", "caveats": ["VASP's response to a field is on a fixed k-mesh, and unlike our DFT code's has no test of its own error."]}, "notes": ["VASP calculated the response to a field from finite fields, and the vibrations at Γ from displacements in r²SCAN, for the crystal as our DFT code relaxed it.", "VASP's response to a field is on a fixed k-mesh, and unlike our DFT code's has no test of its own error. We set its finite fields up to 2.5 times as strong as those from which VASP warns of tunnelling."], "structure": {"cell": {"a": 4.204}, "sites": [["Mg", "4a", 0, 0, 0], ["O", "4b", 0.5, 0.5, 0.5]], "relaxed_in": "r²SCAN", "starting_structure": "a measured one from the Crystallography Open Database"}, "values": {"electronic_permittivity": 2.93, "static_permittivity": 9.5, "refractive_index": 1.712, "birefringence": 0, "lowest_optical_vibration_at_Γ_in_cm⁻¹": 402, "highest_vibration_at_Γ_without_the_longitudinal_shift_in_cm⁻¹": 402, "highest_vibration_at_Γ_with_the_longitudinal_shift_in_cm⁻¹": 723}, "notes_on_the_results": {"notes": ["Electronic permittivity ε∞, with the ions held: 2.93. Well below the gap and above the vibrations, the mean gives a refractive index of 1.712.", "Born charges in e, as means over directions: Mg +1.96, O −1.96.", "Static permittivity, with the ions free and the cell held: 9.49. The ions' part comes from the vibration at 402 cm⁻¹, whose kinetic energy is 60% O and 40% Mg.", "Optical vibrations at Γ, without the longitudinal shift, in cm⁻¹: 402* (×3). Those marked * are infrared-active. With the field that a long polar wave brings, the highest frequency in any direction is 723 cm⁻¹."]}, "run_times": {"this_calculation": ["VASP, r²SCAN finite-field permittivity and Born charges with their ground state (2 atoms, 7×7×7 k-mesh): 7.8 min on 16 vCPUs (AMD EPYC).", "VASP, r²SCAN forces in one displaced cell for Γ phonons, 4 runs (2 atoms, 8×8×8 k-mesh): 10 to 20 s each on 16 vCPUs, summing to 58 s.", "Together these used 2.3 vCPU-hours."]}}